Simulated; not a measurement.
{"formula": "GeO2", "space_group": "Pna2_1", "property": "band gap under pressure", "method": {"name": "r²SCAN, from cells of slightly less and more volume with the shape and atoms relaxed, at 0 K", "program": "dft", "known_error": "In our tests of r²SCAN on nine mostly stiff crystals without moments, the gap's dE/d ln V was on average 1.0 eV from the measured one and its dE/dP 7 meV per GPa, though a soft crystal's error per GPa can be many times that."}, "notes": ["The remaining notes are on the crystal's structure and ground state.", "The gap in r²SCAN is typically 20 to 30% too narrow, by our tests."], "caution": "Some of these results are doubtful; see the notes after them.", "values": {"gap_slope_with_pressure_meV_per_GPa": 33.2, "gap_slope_with_log_volume_eV": -0.7, "least_direct_gap_slope_with_log_volume_eV": -0.88, "hydrostatic_bulk_modulus_GPa": 21.0}, "measured": ["Measured on GeO2 (P42/mnm): bulk modulus 259 GPa (single crystal, ultrasonics).", "Measured on GeO2 (rutile, P42/mnm): bulk modulus 257.6 GPa (ultrasonics).", "Measured on GeO2 (P42/mnm): bulk modulus 247 GPa (powder, diamond-anvil X-ray diffraction)."], "structure": {"cell": {"a": 5.147, "b": 7.116, "c": 5.051}, "sites": [["Ge", "4a", 0.0668, 0.1247, 0], ["O", "4a", 0.0287, 0.08, 0.3379], ["O", "4a", 0.1111, 0.674, 0.4196]], "relaxed_in": "r²SCAN", "starting_structure": "a calculated one from the Alexandria database"}, "ground_state": {"method": "r²SCAN", "program": "dft", "energy_above_hull_meV_per_atom": 73, "band_gap_eV": 4.41, "magnetic_order": "none"}, "notes_on_the_results": {"notes": ["With 2% less and more volume (steps of 0.02 in ln V), and the shape and atoms relaxed, the pressure changes by +0.44 and −0.40 GPa, which is a bulk modulus of 21.0 GPa. Each 1% of volume changes a by 0.32%, b by 0.37% and c by 0.31%.", "The r²SCAN gap changes by +13 meV when squeezed and by −15 meV when stretched, so dE/d ln V is −0.70 eV and dE/dP is 33.2 meV per GPa.", "The least direct gap changes by +16 meV when squeezed and by −19 meV when stretched, so its dE/d ln V is −0.88 eV and its dE/dP is 41.6 meV per GPa.", "A slope of under 1 eV in the volume is within the method's error, so even its sign is unsure.", "The remaining notes are on the crystal's structure and ground state.", "The crystal lies 73 meV per atom above another structure of this formula, one from the Materials Project in space group P4_2/mnm."]}, "run_times": {"this_property": ["r²SCAN relaxation in a fixed cell, 8 runs (12 atoms, 200 k-points): from 9 s (1 step) to 19 s (5 steps) on 16 vCPUs (AMD EPYC), summing to 1.8 min.", "r²SCAN single point with band energies, 3 runs (12 atoms, 72 k-points, bands at 43 k-points): 14 to 15 s each on 4 vCPUs (AMD EPYC), summing to 43 s.", "Together these used 31 vCPU-minutes."]}}